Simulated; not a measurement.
{"formula": "AsSe2", "space_group": "C2", "property": "Raman spectrum", "method": {"name": "harmonic modes at Γ, from force constants by displacements in r²SCAN+rVV10, and Born charges and Raman tensors by perturbation theory in r²SCAN, with Placzek's formula for a powder's areas at 532 nm and 300 K, off resonance", "program": "The DFT code, with our own scripts for the modes, their symmetries and their areas", "known_error": "In our tests on 40 insulators, half of 110 measured Raman lines were met within 1.4%, and nine in ten within 7%; the line of largest area was the one that is measured strongest in 8 of 10 crystals (whose spectra we took from memory), and no efficiency was set against a measured one."}, "notes": ["Strongest means of largest area. Widths aren't calculated, and a narrow line may stand taller.", "Only a few kinds of bond are examined in naming a mode's motion, so it may also stretch others.", "Polar modes are given at their transverse frequencies, with only the Raman area that is scattered within about 15 cm⁻¹ of those. Their longitudinal and oblique waves scatter at other frequencies, and are left out of the lines, the total and the shares.", "Stability away from Γ wasn't calculated.", "The remaining notes are on the crystal's structure and ground state.", "The gap in r²SCAN+rVV10 is typically 20 to 30% too narrow, by our tests."], "caution": "Some of these results are doubtful; see the notes after them.", "values": {"lines_allowed_by_symmetry": 33, "strongest_line_cm-1": 108, "strongest_line_percent_of_area": 18, "strongest_line_efficiency_1e-9_per_cm_per_sr": 16000, "total_efficiency_1e-9_per_cm_per_sr": 89000, "lines": [{"frequency_cm-1": 26, "symmetry": "B", "area_percent_of_strongest": null, "kinetic_energy_and_motion": "Se 70%, As 30%"}, {"frequency_cm-1": 27, "symmetry": "A", "area_percent_of_strongest": null, "kinetic_energy_and_motion": "Se 67%, As 33%"}, {"frequency_cm-1": 54, "symmetry": "B", "area_percent_of_strongest": 3, "kinetic_energy_and_motion": "Se 69%, As 31%"}, {"frequency_cm-1": 60, "symmetry": "A", "area_percent_of_strongest": 4, "kinetic_energy_and_motion": "Se 65%, As 35%"}, {"frequency_cm-1": 64, "symmetry": "B", "area_percent_of_strongest": 72, "kinetic_energy_and_motion": "Se 82%, As 18%"}, {"frequency_cm-1": 65, "symmetry": "B", "area_percent_of_strongest": 19, "kinetic_energy_and_motion": "Se 81%, As 19%"}, {"frequency_cm-1": 72, "symmetry": "A", "area_percent_of_strongest": 34, "kinetic_energy_and_motion": "Se 71%, As 29%"}, {"frequency_cm-1": 77, "symmetry": "B", "area_percent_of_strongest": 1, "kinetic_energy_and_motion": "Se 74%, As 26%"}, {"frequency_cm-1": 89, "symmetry": "A", "area_percent_of_strongest": 3, "kinetic_energy_and_motion": "Se 87%"}, {"frequency_cm-1": 89, "symmetry": "B", "area_percent_of_strongest": 3, "kinetic_energy_and_motion": "Se 74%, As 26%"}, {"frequency_cm-1": 93, "symmetry": "A", "area_percent_of_strongest": 10, "kinetic_energy_and_motion": "Se 81%, As 19%"}, {"frequency_cm-1": 108, "symmetry": "A", "area_percent_of_strongest": 100, "kinetic_energy_and_motion": "Se 63%, As 37%"}, {"frequency_cm-1": 112, "symmetry": "A", "area_percent_of_strongest": 4, "kinetic_energy_and_motion": "Se 62%, As 38%"}, {"frequency_cm-1": 114, "symmetry": "B", "area_percent_of_strongest": 14, "kinetic_energy_and_motion": "Se 87%"}, {"frequency_cm-1": 118, "symmetry": "B", "area_percent_of_strongest": 8, "kinetic_energy_and_motion": "Se 90%"}, {"frequency_cm-1": 125, "symmetry": "B", "area_percent_of_strongest": 33, "kinetic_energy_and_motion": "Se 66%, As 34%"}, {"frequency_cm-1": 126, "symmetry": "B", "area_percent_of_strongest": 3, "kinetic_energy_and_motion": "Se 68%, As 32%"}, {"frequency_cm-1": 134, "symmetry": "A", "area_percent_of_strongest": 6, "kinetic_energy_and_motion": "Se 59%, As 41%"}, {"frequency_cm-1": 140, "symmetry": "A", "area_percent_of_strongest": "<1", "kinetic_energy_and_motion": "Se 63%, As 37%"}, {"frequency_cm-1": 193, "symmetry": "A", "area_percent_of_strongest": 57, "kinetic_energy_and_motion": "Se 59%, As 41%; stretches As–Se"}, {"frequency_cm-1": 197, "symmetry": "A", "area_percent_of_strongest": 21, "kinetic_energy_and_motion": "Se 62%, As 38%; stretches As–Se"}, {"frequency_cm-1": 197, "symmetry": "B", "area_percent_of_strongest": 10, "kinetic_energy_and_motion": "Se 59%, As 41%; stretches As–Se"}, {"frequency_cm-1": 199, "symmetry": "B", "area_percent_of_strongest": 4, "kinetic_energy_and_motion": "Se 59%, As 41%; stretches As–Se"}, {"frequency_cm-1": 212, "symmetry": "B", "area_percent_of_strongest": 11, "kinetic_energy_and_motion": "Se 50%, As 50%; stretches As–Se"}, {"frequency_cm-1": 212, "symmetry": "B", "area_percent_of_strongest": 9, "kinetic_energy_and_motion": "As 52%, Se 48%; stretches As–Se"}, {"frequency_cm-1": 217, "symmetry": "A", "area_percent_of_strongest": 14, "kinetic_energy_and_motion": "Se 51%, As 49%; stretches As–Se"}, {"frequency_cm-1": 219, "symmetry": "A", "area_percent_of_strongest": 10, "kinetic_energy_and_motion": "As 53%, Se 47%; stretches As–Se"}, {"frequency_cm-1": 249, "symmetry": "A", "area_percent_of_strongest": 54, "kinetic_energy_and_motion": "Se 53%, As 47%; stretches As–Se"}, {"frequency_cm-1": 255, "symmetry": "A", "area_percent_of_strongest": 14, "kinetic_energy_and_motion": "Se 55%, As 45%; stretches As–Se"}, {"frequency_cm-1": 262, "symmetry": "A", "area_percent_of_strongest": 24, "kinetic_energy_and_motion": "Se 93%; stretches Se–Se"}, {"frequency_cm-1": 270, "symmetry": "A", "area_percent_of_strongest": 16, "kinetic_energy_and_motion": "Se 96%; stretches Se–Se"}, {"frequency_cm-1": 273, "symmetry": "B", "area_percent_of_strongest": 2, "kinetic_energy_and_motion": "As 57%, Se 43%; stretches As–Se"}, {"frequency_cm-1": 278, "symmetry": "B", "area_percent_of_strongest": "<1", "kinetic_energy_and_motion": "As 56%, Se 44%; stretches As–Se"}], "optical_modes_by_where_symmetry_allows_them": {"Raman and infrared": "17A + 16B"}, "mean_electronic_permittivity": 10.05}, "structure": {"cell": {"a": 15.449, "b": 4.167, "c": 11.925, "beta": 124.1}, "sites": [["As", "4c", 0.1322, 0, 0.4403], ["As", "4c", 0.1841, 0.9133, 0.059], ["Se", "4c", 0.0333, 0.2789, 0.932], ["Se", "4c", 0.0916, 0.3678, 0.5662], ["Se", "4c", 0.168, 0.7924, 0.8515], ["Se", "4c", 0.2039, 0.3793, 0.3512]], "relaxed_in": "r²SCAN+rVV10", "starting_structure": "a calculated one from the Alexandria database"}, "ground_state": {"method": "r²SCAN+rVV10", "program": "dft", "energy_above_hull_meV_per_atom": 15, "magnetic_order": "none"}, "notes_on_the_results": {"notes": ["Its lines under 50 cm⁻¹ aren't counted among the strongest, in the shares or in the efficiencies. They lie close to the laser's own line, and their areas go nearly as the inverse square of an unsure frequency. As calculated, and in percent of the strongest line above 50 cm⁻¹, those areas are 3 at 26 and 3 at 27 cm⁻¹.", "The line at 64 cm⁻¹ is 72% as strong as the strongest, so the calculation's error could make them change places.", "In the vibration at 108 cm⁻¹, with the largest move of an atom taken as 0.1 Å, the first-order changes of length include 0.00 to +0.04 Å for As–Se (2.40 to 2.48 Å long, and changing most at 2.48).", "For the three strongest lines above 50 cm⁻¹, the sites with at least 15% of the kinetic energy are: Se4 (23%), As1 (22%), As2 (15%) and Se1 (15%) in the A line at 108 cm⁻¹; Se1 (70%) and As2 (17%) in the B line at 64 cm⁻¹; Se4 (39%) and As1 (32%) in the A line at 193 cm⁻¹. An element's sites are numbered in the structure's order.", "With a least direct gap of only 1.40 eV in r²SCAN+rVV10, the Raman strengths are rough, and in our test a gap of 1.2 eV gave ZnO the wrong strongest line. They grow fast as a gap narrows, so any error in the gap shows in them, and a laser of 2.33 eV that is near the real gap, or above it, gives other strengths, by resonance."]}, "run_times": {"this_property": ["r²SCAN+rVV10 finite-difference Γ-point phonons with their ground state (12 atoms, 80 k-points): 14 s on one H100 GPU.", "r²SCAN DFPT permittivity and Born charges with their ground state (12 atoms, 80 k-points, further k-points of its own for the field's response): 67 s on 16 vCPUs (AMD EPYC).", "r²SCAN DFPT Raman tensors and χ⁽²⁾ with their ground state (12 atoms, 72 k-points, 484-point k-mesh for the density and further k-points of its own for the field's response): 7.6 min on 16 vCPUs (AMD EPYC).", "Together these used 2.3 vCPU-hours and 14 s of an H100."]}}